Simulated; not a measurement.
{"formula": "BiAlO3", "space_group": "R3c", "property": "elastic stiffness", "method": {"name": "r²SCAN, from the stresses under strains of about 1% with the atoms relaxed, at 0 K", "program": "dft", "known_error": "In our tests of r²SCAN on semiconductors and insulators without moments, the bulk modulus was typically 6% from the measured one (167 crystals), and the shear modulus 4%, mostly too high (57)."}, "notes": ["The constants are the independent ones, in Voigt's notation, with x along a and y in the plane of a and b.", "The first three moduli are a polycrystal's, as Hill's means of Reuss's and Voigt's bounds, and they give the sound speeds and the Debye temperature. The hydrostatic bulk modulus is a single crystal's, in the limit of zero pressure. The minimum conductivity is Cahill's estimate of what vibrations alone would carry in the same solid fully disordered, at high temperature, and isn't the crystal's.", "An elastically stable crystal can still have unstable vibrations.", "The values leave out spin–orbit coupling.", "The remaining notes are on the crystal's structure and ground state.", "The measured crystal that matches it was made under high pressure, and may be only metastable at normal pressure.", "A real form can lie above another if it is made at high pressure or temperature. DFT can also misrank two forms, as r²SCAN puts rutile above anatase, and hcp Co above bcc.", "With spin–orbit coupling a gap in r²SCAN is usually too narrow, so it needn't be nearer the real one than the gap without."], "caution": "Some of these results are doubtful; see the notes after them.", "structure": {"cell": {"a": 5.373, "c": 13.357}, "sites": [["Bi", "6a", 0, 0, 0], ["Al", "6a", 0, 0, 0.2241], ["O", "18b", 0.1353, 0.3445, 0.295]], "relaxed_in": "r²SCAN", "starting_structure": "a measured one from the Crystallography Open Database"}, "values": {"bulk_modulus_GPa": 133, "shear_modulus_GPa": 71.8, "young_modulus_GPa": 183, "poisson_ratio": 0.27, "elastically_stable": true, "elastic_constants_GPa": {"C11": 311, "C12": 111, "C13": 35.7, "C33": 240, "C44": 54.8, "C14": 40.4}, "density_g_per_cm3": 8.47, "hydrostatic_bulk_modulus_GPa": 130, "bulk_modulus_bounds_GPa": [130, 136], "shear_modulus_bounds_GPa": [56.3, 87.3], "universal_anisotropy_index": 2.8, "bulk_over_shear_modulus": 1.86, "young_moduli_along_x_y_z_GPa": [210, 210, 234], "linear_compressibilities_along_x_y_z_per_TPa": [2.07, 2.07, 3.55], "longitudinal_sound_speed_km_per_s": 5.2, "transverse_sound_speed_km_per_s": 2.91, "mean_sound_speed_km_per_s": 3.24, "debye_temperature_K": 432, "minimum_lattice_thermal_conductivity_W_per_m_K": 1.2}, "measured": ["Measured: density 8.201 g/cm³ (perovskite, from unit-cell volume)."], "ground_state": {"method": "r²SCAN", "program": "dft", "energy_above_hull_meV_per_atom": 53, "magnetic_order": "none"}, "notes_on_the_results": {"notes": ["The crystal is so anisotropic that its polycrystal's shear modulus, and what follows from that, is only a rough guide.", "The remaining notes are on the crystal's structure and ground state.", "Another structure of this formula, one built by analogy with a form of BiGaO₃, in space group Pcca, lies 7 meV per atom below the crystal.", "Without spin–orbit coupling, a wide gap in r²SCAN of an oxide of Bi is typically within about 10% of the measured edge of absorption."]}, "run_times": {"this_property": ["r²SCAN relaxation in a fixed cell for the elastic constants, 4 runs (10 atoms, 196 k-points): from 32 s (7 steps) to 49 s (6 steps) on 16 vCPUs, summing to 2.6 min.", "r²SCAN relaxation in a fixed cell for the elastic constants (10 atoms, 196 k-points, 3 steps): 12 s on 4 vCPUs (AMD EPYC).", "Together these used 43 vCPU-minutes."]}}